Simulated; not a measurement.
{"step": "Si–Si + H₂ → Si–H + H–Si", "site": "a vacancy of O", "place": "5.0 Å into the amorphous SiO₂ from interface 1, orthorhombic Hf₀.₅Zr₀.₅O₂(100) under amorphous SiO₂", "stack": "orthorhombic Hf₀.₅Zr₀.₅O₂(100) on amorphous SiO₂", "series": ["the reactions of one O vacancy (at O149, a vacancy of O) in a stack of orthorhombic Hf₀.₅Zr₀.₅O₂(100) on amorphous SiO₂, by the reagent", "the step Si–Si + H₂ → Si–H + H–Si, at the O vacancy of amorphous SiO₂ in a stack of orthorhombic Hf₀.₅Zr₀.₅O₂(100) on amorphous SiO₂, by its depth at interface 1, orthorhombic Hf₀.₅Zr₀.₅O₂(100) under amorphous SiO₂", "Si–Si + H₂ → Si–H + H–Si, at the vacancy that O149 leaves in a stack of orthorhombic HfO₂(100) on amorphous SiO₂, and in stacks of the same bonding, by the share of Zr among Hf and Zr"], "model": "The clean cell has 261 atoms and is 11.3 × 11.3 Å in the plane. It repeats 13 Å of orthorhombic Hf₀.₅Zr₀.₅O₂ and 13 Å of amorphous SiO₂, with no vacuum. The periodic stack has 13 Å of orthorhombic Hf₀.₅Zr₀.₅O₂(100), at its own lattice, and 13 Å of amorphous SiO₂, with two abrupt interfaces and no hydrogen. The crystal's longest axis is normal to the interfaces, so it is polarised along them, and not across them. The glass was melted and quenched between the crystal's faces, with springs to keep the crystal whole, on the learned potential NEP89, and then annealed on the learned potential PET-MAD, while a restraint kept the layers from polarising along the normal. This one was chosen from 8 that r²SCAN relaxed, by their energies, gaps, built-in fields and odd coordinations. It was made with Hf, of which Zr then replaced half, in an ordered pattern. r²SCAN aged it by keeping whichever of 252 local disturbances lowered it, and relaxed its atoms and its period. It is one model of many possible local structures.", "method": "Plane-wave PAW DFT in our DFT code, with waves that fade out about a cutoff of 510 eV and end at 561, the one k-point (¼, ¼, ¼) and 0.01 eV of Gaussian smearing. A model of springs sketched routes for this step, with its possible partners and the sides from which they meet. A learned potential followed those, and proposed 3 routes. The meta-GGA r²SCAN took a single point at each one's top, and relaxed the ends of the lowest 1, with all atoms free in a fixed lattice. It ran a climbing-image nudged elastic band of five inner images on 1 of them. The screened hybrid HSE06 then relaxed that route's ends and band again. The values in the double range-separated hybrid HISS are single points on HSE06's structures. The values in r²SCAN+rVV10 and the GGA RPBE are single points on r²SCAN's structures. The periodic images of each stage's fitted dipole are removed by this study's own model of layered dielectrics. Every functional's start, top and end were solved with a search for lower electronic states. This is one step at one site of one model, and another mechanism can be lower. The energies have no vibrations, tunnelling or temperature.", "known_errors": "Against 10 measured activation energies of H₂'s reaction with dangling bonds and of the H's loss, with zero-point terms, HSE06 was 0.35 eV off on average (16% of their size). That missed our marks, but beat predicting no change between like cases. The others' mean misses were: HISS 0.36 eV (17%), r²SCAN 0.39 eV (18%). At the Si and Ge of a channel, its barriers counted from H₂ in the gas were on average 0.33 eV too low (21%), and its energies to free an H atom 0.48 eV too high (18%). Some of the measured barriers count from H₂ dissolved in the oxide, which could move that first error by 0.1 eV (6%) either way. Those are all in Si, SiGe, SiC or SiO₂, and no other material's, passivant's or step's energy was checked. In 162 cases drawn at random, a wider search from another seed found a top over 0.1 eV lower in r²SCAN for 11, by up to 1.05 eV (65% of its barrier). In 124 cases, VASP's r²SCAN barrier on the same structures differed by 0.01 eV on average (0.9%). A site alone was relaxed once from the clean stack's structure, with no search for lower forms. ", "notes": ["In HSE06 and r²SCAN an atom over 5 Å away moves by over 0.4 Å between the ends, so the energies may include a change in the stack itself."], "conventions": "The reaction energy is the end's less the start's. Each is this route's own local minimum, with the reactants or the products side by side, and their lowest form can lie well under it. Atoms keep their numbers in the clean stack, but for added ones and the site's own H, which follow those, and z runs across the layers. Each near atom is given in one periodic image, so a bond may cross the cell's edge. An IAO charge is an atom's charge in our DFT code's intrinsic atomic orbitals.", "bonds_in_HSE06": {"broken": ["Si182–Si185", "H262–H263"], "formed": ["Si182–H263", "Si185–H262"]}, "barrier_eV": {"HSE06": 2.09, "HISS": 2.23, "r²SCAN": 1.99, "r²SCAN+rVV10": 1.99, "RPBE": 2.11}, "reverse_barrier_eV": {"HSE06": 2.81, "HISS": 3.03, "r²SCAN": 2.84, "r²SCAN+rVV10": 2.85, "RPBE": 2.78}, "reaction_energy_eV": {"HSE06": -0.72, "HISS": -0.79, "r²SCAN": -0.85, "r²SCAN+rVV10": -0.86, "RPBE": -0.67}, "eV over the neutral site alone and H₂ in the gas": {"start": {"HSE06": 0.04, "HISS": 0.02, "r²SCAN": -0.01, "r²SCAN+rVV10": -0.1, "RPBE": 0.17}, "top": {"HSE06": 2.13, "HISS": 2.25, "r²SCAN": 1.98, "r²SCAN+rVV10": 1.89, "RPBE": 2.28}, "end": {"HSE06": -0.68, "HISS": -0.77, "r²SCAN": -0.86, "r²SCAN+rVV10": -0.96, "RPBE": -0.5}}, "agreement_of_the_functionals": {"spread_of_the_barrier": "0.24 eV, or 11% of HSE06's barrier", "all_give_the_reaction_energy_one_sign": true}, "paths": {"HSE06": {"distance_along_it_angstrom": [0.0, 0.32, 1.7, 3.29, 4.82, 6.21, 7.99], "uncorrected_energy_eV": [0.0, 0.0, 0.07, 0.33, 2.09, -0.3, -0.72], "lengths_angstrom": {"Si182–Si185": [2.38, 2.38, 2.39, 2.39, 2.71, 3.4, 3.67], "Si182–H263": [4.38, 4.08, 3.21, 2.63, 1.7, 1.47, 1.46], "Si185–H262": [3.92, 3.93, 3.24, 2.7, 1.95, 1.44, 1.45], "H262–H263": [0.74, 0.74, 0.74, 0.74, 1.07, 1.77, 1.85]}}, "r²SCAN": {"distance_along_it_angstrom": [0.0, 1.11, 2.12, 3.37, 4.65, 6.06, 7.83], "uncorrected_energy_eV": [0.0, 0.04, 0.13, 0.41, 1.99, -0.42, -0.85], "lengths_angstrom": {"Si182–Si185": [2.39, 2.39, 2.39, 2.42, 2.72, 3.42, 3.69], "Si182–H263": [4.1, 3.32, 2.82, 2.52, 1.71, 1.47, 1.46], "Si185–H262": [3.73, 3.3, 3.03, 2.67, 1.97, 1.44, 1.45], "H262–H263": [0.74, 0.74, 0.74, 0.74, 1.07, 1.76, 1.9]}}}, "hydrogen's_vibrations_in_r²SCAN": {"moving_atoms_with_all_others_held": ["H262", "H263"], "harmonic_modes_per_cm": {"start": [76, 122, 180, 246, 306, 4421], "top": ["1241i", 720, 1044, 1147, 1645, 1982], "end": [793, 864, 871, 967, 2299, 2377], "H₂ in the gas": [4437]}, "zero_point_energy_to_add_eV": {"barrier": {"H": 0.074, "D": 0.052}, "top_over_H₂_in_the_gas": {"H": 0.13, "D": 0.09}, "reverse_barrier": {"H": -0.101, "D": -0.072}, "reaction_energy": {"H": 0.175, "D": 0.124}}}, "rates": {"about": "Estimates as (kT/h) exp(−barrier/kT), with any zero-point term above, and with no entropy or tunnelling. They are for atoms that already lie as at that end, so the supply of a reactant isn't in them. A barrier under 0.15 eV has none, nor has a path with no top between its ends, or an end that is held or that lies over a dip. The isotope ratio is from the harmonic partition functions of the modes above. An error of 0.1 eV is a factor of 18 at 125 °C, and of 6 at 400 °C.", "forward at 125 °C": {"log10_per_second": {"HSE06": -14.5, "HISS": -16.2, "r²SCAN": -13.2, "r²SCAN+rVV10": -13.2, "RPBE": -14.7}, "spread_in_decades": 3.0, "rate_over_that_with_D_for_every_moving_H": 1.6}, "forward at 400 °C": {"log10_per_second": {"HSE06": -3.1, "HISS": -4.1, "r²SCAN": -2.3, "r²SCAN+rVV10": -2.3, "RPBE": -3.2}, "spread_in_decades": 1.8, "rate_over_that_with_D_for_every_moving_H": 1.8}, "reverse at 125 °C": {"log10_per_second": {"HSE06": -21.4, "HISS": -24.2, "r²SCAN": -21.8, "r²SCAN+rVV10": -21.9, "RPBE": -21.0}, "spread_in_decades": 3.2, "rate_over_that_with_D_for_every_moving_H": 2.6}, "reverse at 400 °C": {"log10_per_second": {"HSE06": -7.1, "HISS": -8.8, "r²SCAN": -7.4, "r²SCAN+rVV10": -7.4, "RPBE": -6.9}, "spread_in_decades": 1.9, "rate_over_that_with_D_for_every_moving_H": 1.9}}, "electrons_in_HSE06": {"gap of orthorhombic Hf₀.₅Zr₀.₅O₂, eV": 5.57, "start": {"iao_charges": {"H262": 0.01, "H263": -0.01, "Si182": 1.38, "Si185": 1.39}, "localised orbitals over the valence edge of orthorhombic Hf₀.₅Zr₀.₅O₂": [{"eV": 0.72, "spin": "both", "filling": 1.0, "largest_shares": {"Si182": 0.25, "Si185": 0.24, "O209": 0.11, "O210": 0.09}}]}, "top": {"iao_charges": {"H262": 0.05, "H263": -0.17, "Si182": 1.5, "Si185": 1.38}, "localised orbitals over the valence edge of orthorhombic Hf₀.₅Zr₀.₅O₂": [{"eV": 2.18, "spin": "both", "filling": 1.0, "largest_shares": {"H263": 0.28, "Si185": 0.17, "H262": 0.16, "Si182": 0.07}}]}, "end": {"iao_charges": {"H262": -0.19, "H263": -0.19, "Si182": 1.57, "Si185": 1.58}, "localised orbitals over the valence edge of orthorhombic Hf₀.₅Zr₀.₅O₂": [{"eV": 0.12, "spin": "both", "filling": 1.0, "largest_shares": {"H262": 0.18, "H263": 0.15, "O137": 0.07, "O209": 0.06}}]}}, "ends_in_HSE06": {"start": [{"atom": "H262", "bonds_angstrom": {"H263": 0.744}}, {"atom": "H263", "bonds_angstrom": {"H262": 0.744}}, {"atom": "Si182", "bonds_angstrom": {"O211": 1.603, "O148": 1.612, "O210": 1.631, "Si185": 2.383}, "bond_angles_degrees": [92.4, 104.7, 107.1, 107.6, 114.7, 126.8]}, {"atom": "Si185", "bonds_angstrom": {"O224": 1.609, "O209": 1.638, "O194": 1.647, "Si182": 2.383}, "bond_angles_degrees": [92.5, 105.3, 109.6, 110.1, 111.0, 125.4]}], "end": [{"atom": "H262", "bonds_angstrom": {"Si185": 1.45}}, {"atom": "H263", "bonds_angstrom": {"Si182": 1.46}}, {"atom": "Si182", "bonds_angstrom": {"H263": 1.46, "O210": 1.605, "O211": 1.605, "O148": 1.624}, "bond_angles_degrees": [103.8, 104.7, 110.1, 110.7, 113.2, 114.5]}, {"atom": "Si185", "bonds_angstrom": {"H262": 1.45, "O224": 1.605, "O209": 1.624, "O194": 1.635}, "bond_angles_degrees": [105.4, 108.3, 108.6, 110.2, 110.5, 113.8]}]}, "near_atoms_in_HSE06_angstrom": {"start": {"H263": [1.62, -0.36, 2.54], "H262": [1.45, 0.33, 2.32], "Si182": [0.39, -0.61, -1.66], "O148": [-0.01, -1.83, -0.68], "O211": [-0.96, 0.15, -2.06], "O217": [-1.12, 2.13, 0.93], "O221": [-0.51, -2.14, 1.8], "O226": [0.13, 2.59, -1.37], "O206": [-2.96, -0.21, -0.45], "Si185": [2.32, 0.78, -1.48], "O140": [-1.53, 0.21, 2.63], "Si173": [-0.01, -2.91, 0.5], "Si172": [-2.44, 0.63, -1.73], "Si155": [-1.19, 2.88, -0.5], "O210": [0.95, -1.33, -3.01], "Si184": [-1.36, -1.36, 2.89], "O224": [3.0, 1.26, -0.1], "O228": [1.46, -3.45, 0.78], "O194": [2.23, 2.05, -2.53], "O209": [3.27, -0.32, -2.21], "Si181": [0.83, 2.82, -2.8], "Si162": [2.52, -1.18, -3.37], "O146": [2.84, 2.53, 2.2], "O258": [-0.49, -1.5, 4.25], "Si156": [3.7, 2.35, 0.83], "O234": [3.73, -2.59, 1.6], "O254": [2.55, -0.25, -4.68], "O245": [4.14, -0.87, 3.6]}, "top, those over 0.1 Å from the start": {"H263": [0.0, 0.0, 0.0], "H262": [0.9, 0.3, -0.48], "Si182": [0.25, -0.7, -1.53], "O148": [-0.07, -2.14, -0.85], "O211": [-1.0, 0.08, -2.16], "O221": [-0.53, -2.08, 1.71], "Si185": [2.46, 0.87, -1.51], "O140": [-1.38, 0.27, 2.68], "O210": [1.0, -1.23, -2.88], "O224": [3.23, 1.33, -0.17], "O228": [1.5, -3.37, 0.85], "O194": [2.29, 2.13, -2.56], "O209": [3.36, -0.26, -2.26], "Si156": [3.84, 2.41, 0.83]}, "end, those over 0.1 Å from the start": {"H263": [0.4, -0.28, -0.27], "H262": [1.77, 0.92, -0.6], "Si182": [-0.07, -0.96, -1.47], "O148": [-0.68, -2.37, -0.93], "O211": [-1.15, -0.06, -2.25], "O217": [-1.07, 2.08, 0.78], "O221": [-0.68, -2.18, 1.7], "O226": [0.14, 2.53, -1.5], "O206": [-3.08, -0.18, -0.52], "Si185": [2.88, 1.23, -1.49], "O140": [-1.11, 0.32, 2.66], "Si173": [-0.15, -3.03, 0.45], "Si172": [-2.56, 0.57, -1.85], "Si155": [-1.19, 2.79, -0.65], "O210": [1.07, -1.23, -2.57], "Si184": [-1.29, -1.27, 2.86], "O224": [4.05, 1.77, -0.54], "O228": [1.44, -2.94, 0.53], "O194": [2.4, 2.3, -2.63], "O209": [3.4, -0.11, -2.24], "Si181": [0.9, 2.87, -2.88], "Si162": [2.52, -1.05, -3.21], "O146": [3.14, 2.67, 1.93], "Si156": [4.26, 2.7, 0.74], "O234": [3.71, -2.38, 1.62], "O254": [2.39, -0.26, -4.62], "O245": [4.14, -0.79, 3.67]}}, "run_times": ["r²SCAN relaxation in our DFT code (261 atoms): 148 s on 16 vCPUs (AMD EPYC).", "r²SCAN single point with a search for lower states in our DFT code, 5 runs (260 to 262 atoms): 239 to 727 s each on 16 vCPUs (AMD EPYC, AMD EPYC 9755, Intel Xeon).", "sketches of the reaction's routes from a model of springs, 2 runs: 4 to 5 s each on 2 vCPUs (AMD EPYC).", "searches for saddles and their ends with a learned potential, and not DFT, 2 runs (262 atoms): 59 to 76 s each on one shared H100.", "r²SCAN single point in our DFT code, 7 runs (262 atoms): 51 to 176 s each on 16 vCPUs (AMD EPYC, AMD EPYC 9755, Intel Xeon).", "r²SCAN relaxation of a reaction's end in our DFT code, 9 runs (260 to 262 atoms): 130 to 1,100 s each on 16 vCPUs (AMD EPYC, Intel Xeon).", "r²SCAN elastic band in our DFT code, 3 runs (262 atoms): 3,134 to 5,756 s each on 16 vCPUs (Intel Xeon).", "HSE06 relaxation in our DFT code (261 atoms): 552 s on 16 vCPUs (AMD EPYC).", "HSE06 single point with a search for lower states in our DFT code (261 atoms): 51 s on one H200.", "HSE06 relaxation of a reaction's end in our DFT code, 2 runs (262 atoms): 814 to 1,313 s each on 16 vCPUs (AMD EPYC 9755, Intel Xeon).", "HSE06 elastic band in our DFT code (262 atoms): 6,729 s on 32 vCPUs (AMD EPYC).", "HSE06 single point with a search for lower states in our DFT code, 4 runs (260 to 262 atoms): 54 to 60 s each on one H100.", "HSE06 relaxation of a reaction's end in our DFT code (260 atoms): 23 s on one H100.", "HISS single point with a search for lower states in our DFT code, 5 runs (260 to 262 atoms): 76 to 115 s each on one H100.", "RPBE single point with a search for lower states in our DFT code, 5 runs (260 to 262 atoms): 141 to 481 s each on 16 vCPUs (AMD EPYC, Intel Xeon).", "r²SCAN+rVV10 single point with a search for lower states in our DFT code, 5 runs (260 to 262 atoms): 335 to 361 s each on 16 vCPUs (Intel Xeon).", "r²SCAN displacements of hydrogen in our DFT code, 3 runs (262 atoms): 769 to 1,072 s each on 16 vCPUs (AMD EPYC, AMD EPYC 9755, Intel Xeon).", "search of the reaction's routes with the learned potential PET-MAD (262 atoms): 993 s on 16 vCPUs (AMD EPYC)."]}